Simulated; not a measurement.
{"formula": "Sr2Cu4AuGe3", "space_group": "P-4m2", "property": "relaxed structure and formation energy", "method": {"name": "r²SCAN", "program": "dft", "known_error": "On alloys and other crystals with few anions or none in our tests, it missed measured formation enthalpies by 0.05 eV per atom and volumes by 1.5% on average. Its competing phases and elements may have used any of our builds. Put on one zero, their energies agreed within 0.13 meV per atom in nine of ten, but about one magnetic run in fifty ended in another state."}, "notes": ["A learned potential took the relaxation's first steps, and DFT finished it. No distortion of lower symmetry was looked for, except any that an order of spins or orbitals brings, so the crystal may be unstable against one.", "The values with spin–orbit coupling rest on a further run, with no atom moved. All the others leave it out.", "The hull is built from a list of measured and predicted phases of these elements, in the same method. Most of those were relaxed by a learned potential and then loosely by DFT, which in a few left the potential's cell as it was.", "In our tests the cohesive energies of 22 transition metals missed by 0.4 eV per atom on average, and a compound carries its elements' errors in proportion.", "The states at the Fermi level are averaged over about 0.1 eV.", "A label such as Cu1 counts that element's sites, in the structure's order.", "The formation energy is relative to fcc Sr (ferromagnetic in r²SCAN, unlike the real metal; the moments lower that metal by about 8 meV per Sr atom), fcc Cu, fcc Au and diamond Ge.", "Our list of phases has no other structure of this formula, so none was compared."], "structure": {"cell": {"a": 4.31, "c": 10.086}, "sites": [["Sr", "2g", 0, 0.5, 0.2454], ["Cu", "1a", 0, 0, 0], ["Cu", "1b", 0.5, 0.5, 0], ["Cu", "2g", 0, 0.5, 0.6352], ["Au", "1c", 0.5, 0.5, 0.5], ["Ge", "1d", 0, 0, 0.5], ["Ge", "2g", 0, 0.5, 0.877]], "relaxed_in": "r²SCAN", "before_relaxation": {"source": "a calculated one from the Alexandria database", "space_group": "P-4m2", "cell": {"a": 4.358, "c": 10.185}, "sites": [["Sr", "2g", 0, 0.5, 0.2463], ["Cu", "1a", 0, 0, 0], ["Cu", "1b", 0.5, 0.5, 0], ["Cu", "2g", 0, 0.5, 0.6365], ["Au", "1c", 0.5, 0.5, 0.5], ["Ge", "1d", 0, 0, 0.5], ["Ge", "2g", 0, 0.5, 0.8776]]}}, "values": {"formation_energy_eV_per_atom": -0.359, "energy_above_hull_meV_per_atom": 74, "cohesive_energy_eV_per_atom": 3.78, "band_gap_eV": 0.0, "states_at_fermi_level_per_eV_per_atom": 0.37, "unenhanced_sommerfeld_coefficient_mJ_per_K2_per_mol_of_atoms": 0.88, "density_g_per_cm3": 7.48, "volume_Å3_per_atom": 18.73, "magnetic_order": "none", "formation_energy_with_spin_orbit_eV_per_atom": -0.36, "band_gap_with_spin_orbit_eV": 0.0, "states_at_fermi_level_with_spin_orbit_per_eV_per_atom": 0.37, "dimensions_of_bonding": 3, "is_polar": false, "nearest_neighbours_Å": {"Cu–Ge": 2.44, "Cu–Au": 2.55, "Sr–Cu": 3.28}, "neighbours": {"Sr": "8 Cu at 3.28 Å, 6 Ge (4 at 3.29 and 2 at 3.35 Å) and 2 Au at 3.35 Å [1 more Ge at 3.72 Å]", "Cu1 and Cu2": "4 Ge at 2.49 Å, 4 Cu at 3.05 Å and 4 Sr at 3.28 Å", "Cu3": "3 Ge (1 at 2.44 and 2 at 2.55 Å), 2 Au at 2.55 Å and 4 Sr at 3.28 Å", "Au": "4 Cu at 2.55 Å, 4 Ge at 3.05 Å and 4 Sr at 3.35 Å [distorted cuboctahedron]", "Ge1": "4 Cu at 2.55 Å, 4 Au at 3.05 Å and 4 Sr at 3.35 Å [distorted cuboctahedron]", "Ge2": "5 Cu (1 at 2.44 and 4 at 2.49 Å) and 4 Sr at 3.29 Å [1 more Sr at 3.72 Å]"}, "shortest_distances_of_other_pairs_Å": {"Ge–Ge": 3.93}, "lowest_mixture_of_other_formulas": [{"formula": "Sr2AuGe3", "space_group": "Fmmm", "share_of_atoms": 0.6, "formation_energy_eV_per_atom": -0.722, "structure_is_from": "OQMD"}, {"formula": "Cu", "share_of_atoms": 0.4}], "energy_above_that_mixture_meV_per_atom": 74}, "notes_on_the_results": {"notes": ["No lower state came from starting with parallel spins."]}, "run_times": {"relaxation_and_ground_state": ["The learned potential PET-MAD, first guess at the structure, which DFT may not use (10 atoms): 9 s on 4 vCPUs (AMD EPYC).", "r²SCAN single point, 5 runs (10 atoms): from 13 s (192 k-points, light settings) to 32 s (486 k-points) on 4 vCPUs (Intel Xeon), summing to 1.8 min.", "r²SCAN relaxation (10 atoms, 196 k-points, 5 steps): 37 s on 4 vCPUs (Intel Xeon).", "r²SCAN single point with band energies (10 atoms, 256 k-points, bands at 126 k-points): 17 s on 16 vCPUs (AMD EPYC).", "r²SCAN single point with density of states (10 atoms, 147 k-points, 1,176-point k-mesh for the density of states): 40 s on 4 vCPUs (Intel Xeon).", "r²SCAN+SOC single point with density of states (10 atoms, 147 k-points, 1,176-point k-mesh for the density of states): 48 s on 16 vCPUs (AMD EPYC).", "Together these used 30 vCPU-minutes."]}}